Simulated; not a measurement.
{"step": "CH3CH(CH3)OH* → CH3CH(CH3)O* + H*", "covered_by": "CH2CHCH2*, 3 in the cell, or 3.0 a nm²", "face": "Rh(111)", "about": "Part of a network of reactions for the thermal atomic layer deposition of Rh on itself. The slab was cut from the crystal at rev-vdW-DF2's lattice (a = 3.811 Å), and is 6.6 Å thick, with its lowest 50% of atoms held. In rev-vdW-DF2's tests of this slab with Cl, CO and an adatom, a finer k-mesh than the energies' moved an energy of adsorption by up to 0.01 eV (0.6%), a wider cell (where the site was the same) by 0.04 eV (2.1%), and more held layers by 0.06 eV (3.0%), where the percentages are of those energies' mean size. The clean slab has no moment in rev-vdW-DF2, but r²SCAN+rVV10 has a magnetic state that is 3 meV an atom lower, which isn't used.", "method": "Plane-wave PAW DFT in our DFT code. rev-vdW-DF2 made the structures and vibrations, from starts that learned potentials proposed, and r²SCAN+rVV10, optB88-vdW and RPBE are single points on those structures. optB88-vdW is close kin to rev-vdW-DF2, so their agreement shows little. RPBE has no dispersion, so it binds large fragments too weakly, to the slab and to each other. A star marks what is adsorbed. Energies are electronic, with no zero-point energy unless they say so. PET-MAD ran with D3 dispersion. The slab is Rh64, with its lowest 32 atoms held, in a cell of 1.01 nm² by 25 Å, with a dipole correction. Its k-mesh is 2×2 shifted for structures and 3×3 shifted for energies, which are extrapolated from a Gaussian smearing of 0.2 eV. Each energy had a search for lower electronic states. rev-vdW-DF2's also tested for a magnet, and the other methods have spin only where it found one. In a bond or a structure the slab's atoms are marked (s) and the layer's (l), and z is from the slab's highest atom under the layer alone. Atoms count as bonded within 1.22 times the sum of their covalent radii plus 0.1 Å, and hollows of different stacking aren't told apart. Wavenumbers are with the slab held still, so by the reduced mass the stretch of a bond to one of its atoms is too low, by up to about half where that atom is much the lighter. The layer is held still too, so the stretch of a heavy atom's bond to one of its light atoms can be several times too low. The layer's copies are spectators, and whatever the equation names is added to them. Every structure has that same count, which stay whole on the slab but are arranged anew, and its energy is taken against the layer alone, as its own search arranged it, which needn't be the lowest way. What is added can squeeze the spectators into the rest of a small cell, which can cost more than on a wide face at this coverage. Only a metal atom that is added, bare or in a complex, may bond to spectators, and not if one of its ligands is their like. Any other bond to one counts as another species, and so as another step. Whether such a layer would form, or last at a process's temperature, isn't tested here. Each reactant and product is at its lowest found, in a cell of its own with the whole layer.", "the_layer_alone_in_rev-vdW-DF2": {"copies_by_their_bonds": {"C to 1 Rh (×3)": 3}}, "search": "The learned potential PET-MAD began 18 scans and 40 guesses with the bonds half made, tried tops in 64 further arrangements of the spectators, and refined the lowest. DFT tried 3 of its lowest paths, and a lower one may exist. Moves between sites, of the spectators too, are taken to be faster than the step.", "known_errors": ["Against 15 barriers of small molecules on Ru, Rh, Ir and NiAl, derived from measurements (three are those of functionals that match molecular beams, one of them RPBE), the mean absolute error was 0.41 eV (46% of the mean size) in rev-vdW-DF2, 0.50 (55%) in r²SCAN+rVV10, 0.35 (39%) in optB88-vdW and 0.16 (18%) in RPBE. On average rev-vdW-DF2 put the 7 from the gas 0.56 eV (77%) too low, the 5 splittings on the surface 0.29 eV (31%) too low and the 3 recombinations 0.28 eV (22%) too high. In rev-vdW-DF2, 29 differences between them of over 0.2 eV (0.87 on average) were 58% off, and 86% had the right sign. So rev-vdW-DF2 missed our pass mark (0.2 eV and 25%, with differences under 50% off and 85% right in sign). RPBE met it. Trends between faces are barely tested. No measured case had a halogen, a precursor or a large ligand, or was on Mo or a silicide.", "That check is of clean faces. Among spectators only two values were checked, water's binding among O on Ru and CO's barrier to burning among O on Rh (with 0.44 of a layer, against the measured 0.5), and the mean absolute error was 0.18 eV (20% of the mean size) in rev-vdW-DF2, 0.33 (37%) in r²SCAN+rVV10, 0.18 (21%) in optB88-vdW and 0.27 (30%) in RPBE. These are too few for a pass.", "A lower arrangement may exist. A fragment that is no step's reactant has seldom had such a start.", "Of 161 random states and tops on covered faces, a search twice as long from another seed found one lower by over 0.1 eV for 29 (18%), by 1.12 eV at most, and only a higher one for 25. It found one for 1 of the 2 that had none.", "In 14 random cases with no spin in the narrower cells, VASP's r²SCAN+rVV10 gave the saddles' heights over their two ends within 0.008 eV of this program's on average (1.0% of their mean size), and 0.04 eV at worst."], "outcome": "The top is a saddle that was converged on DFT's forces, with a negative curvature along its mode. DFT relaxations from its two sides gave the structures before and after it. Those could stop at 0.05 eV/Å, so either may be a shelf and no true minimum.", "top_above_the_reactants_eV": {"covered": {"rev-vdW-DF2": 0.7, "r²SCAN+rVV10": 0.66, "optB88-vdW": 0.78, "RPBE": 1.18, "range": "0.52 eV, 63% of their mean size (0.12 eV without RPBE)"}, "clean": {"rev-vdW-DF2": 0.79, "r²SCAN+rVV10": 0.83, "optB88-vdW": 0.84, "RPBE": 0.97}}, "top_above_the_free_molecule_eV": {"covered": {"rev-vdW-DF2": 0.03, "r²SCAN+rVV10": -0.15, "optB88-vdW": -0.02, "RPBE": 1.58, "range": "1.73 eV, 389% of their mean size (0.18 eV without RPBE)", "signs": "differ, but only by RPBE's"}, "clean": {"rev-vdW-DF2": -0.03, "r²SCAN+rVV10": -0.2, "optB88-vdW": -0.06, "RPBE": 1.02}}, "rise_of_the_top_from_the_clean_face_eV": {"rev-vdW-DF2": 0.07, "r²SCAN+rVV10": 0.05, "optB88-vdW": 0.04, "RPBE": 0.55, "range": "0.51 eV, 287% of their mean size (0.03 eV without RPBE)", "signs": "agree"}, "rates": {"about": "By transition-state theory, at kT/h over the highest in free energy of the top and the two sides, with no tunnelling, diffusion or count of equivalent paths. Where two fragments meet, a constant is per site, and is to be multiplied by both coverages. The adsorbate's atoms vibrate harmonically on a rigid slab, with imaginary modes and those under 50 cm⁻¹ raised to that, which understates the entropy of what is loosely bound. They leave out the layer's own vibrations and the entropy of its arrangements. The products apart have no energy here, so no rise to them is counted.", "°C": [200, 300, 400], "forward": {"rev-vdW-DF2_zero_point_change_to_the_top_eV": -0.2, "rev-vdW-DF2_prefactor_over_the_top_at_300_°C_per_s": "3.3e+11", "log10_rate_constant_per_s": {"rev-vdW-DF2": [6.1, 7.1, 7.8], "r²SCAN+rVV10": [6.6, 7.5, 8.1], "optB88-vdW": [5.3, 6.4, 7.2], "RPBE": [1.0, 2.9, 4.2], "range": [5.6, 4.6, 3.9], "range_without_RPBE": [1.3, 1.1, 0.9]}}, "from_the_gas": {"about": "Of an ideal gas that is trapped at every collision, and then either leaves or takes this step, on 15 sites a nm². It assumes a free way to where the path begins, which may be a ready hole in the layer, so the real chance may be orders of magnitude lower.", "collisions_per_site_and_s_at_10_Pa": [10000.0, 9500.0, 8700.0], "log10_chance_per_collision_if_the_way_in_is_free": {"rev-vdW-DF2": [-3.3, -3.4, -3.5], "r²SCAN+rVV10": [-1.4, -1.9, -2.2], "optB88-vdW": [-2.8, -3.0, -3.1], "RPBE": [-19.7, -17.0, -15.1], "range": [18.3, 15.1, 12.9], "range_without_RPBE": [1.9, 1.5, 1.3]}}}, "in_rev-vdW-DF2": {"apart": {"CH3CH(CH3)OH*": "no bond to the slab", "H*": "H to 3 Rh"}, "along_the_path": {"before": {"eV_against_the_top_on_the_structures_mesh": -0.62, "parting_O11–H12_Å": 0.99, "bonded": "no bond to the slab"}, "top": {"eV_against_the_top_on_the_structures_mesh": 0.0, "parting_O11–H12_Å": 1.51, "bonded": "O to 1 Rh; H to 1 Rh"}, "after": {"eV_against_the_top_on_the_structures_mesh": -0.4, "parting_O11–H12_Å": 3.02, "bonded": "O to 1 Rh; H to 3 Rh"}}, "at_the_top": {"bonds_to_the_slab_Å": {"O11–Rh(s)": [2.13], "H12–Rh(s)": [1.72]}, "own_bonds_Å": {"C1–C5": 1.52, "C5–C7": 1.53, "C5–O11": 1.42}, "bader_charge_e": -0.33, "bader_charges_e": {"C1": 0.01, "C5": 0.51, "C7": 0.02, "O11": -0.95}, "work_function_eV": {"the_layer_alone": 4.13, "with_it": 4.11}, "wavenumbers_cm-1": "535i 69 83 119 152 217 221 250 298 387 461 512 639 809 848 889 902 934 1091 1103 1136 1274 1293 1328 1350 1396 1416 1428 1444 2667 2820 2935 2952 2993 3004 3014", "to_the_nearest_spectators_Å": ["H10–H(l) 2.10", "O11–H(l) 2.28", "H3–H(l) 2.38"], "structure_Å": "C1 0.00 0.00 3.06; H2 0.64 0.71 3.61; H3 0.51 -0.26 2.11; H4 -0.10 -0.92 3.67; C5 -1.36 0.62 2.78; H6 -1.98 -0.14 2.23; C7 -2.07 1.02 4.07; H8 -2.27 0.14 4.70; H9 -1.44 1.72 4.64; H10 -3.03 1.52 3.86; O11 -1.23 1.78 1.96; H12 -2.44 1.97 1.09; Rh(s) -0.85 1.64 -0.13; Rh(s) -3.57 1.66 -0.18; H(l) -4.10 0.82 2.19; H(l) -0.79 3.98 2.38; H(l) 2.27 -1.83 2.42"}}, "notes": ["CH3CH(CH3)OH* is bound differently on the clean face (O to 1 Rh), so the two faces' values are of unlike states.", "In RPBE the reactant lies above the free molecule at this structure, so barriers and rates from that state mean little there."], "doubts": ["The barrier to getting through the layer from the gas has no estimate here, and may be what limits this step."], "run_times": ["a search for a fragment's layers with the learned potential PET-MAD (136 atoms): 3,012 s on 16 vCPUs (AMD EPYC).", "anneals by molecular dynamics, and relaxations with a learned potential, and not DFT (88 atoms): 107 s on one shared H100.", "relaxations with a learned potential, and not DFT (88 atoms): 1 s on one shared H100.", "rev-vdW-DF2 relaxation of a slab in our DFT code, 4 runs (88 atoms): 83 to 105 s each on 16 vCPUs (AMD EPYC).", "rev-vdW-DF2 single point on a slab in our DFT code, with a search for lower electronic states, 3 runs (88 to 100 atoms): 38 to 682 s each on 16 vCPUs (AMD EPYC, Intel Xeon).", "a search for a fragment's poses with the learned potential PET-MAD (76 atoms): 473 s on 16 vCPUs (AMD EPYC).", "a search for a step's saddles with the learned potential PET-MAD, 2 runs (76 to 100 atoms): 911 to 1,169 s each on 16 vCPUs (AMD EPYC).", "a search for a fragment's poses among spectators with the learned potential PET-MAD (100 atoms): 340 s on 16 vCPUs (AMD EPYC).", "rev-vdW-DF2 search for a saddle and its ends in our DFT code, with the learned potential PET-MAD choosing the steps (100 atoms): 869 s on 16 vCPUs (AMD EPYC).", "r²SCAN+rVV10 single point on a slab in our DFT code, with a search for lower electronic states, 2 runs (88 to 100 atoms): 129 to 252 s each on 16 vCPUs (AMD EPYC, Intel Xeon).", "optB88-vdW single point on a slab in our DFT code, with a search for lower electronic states, 2 runs (88 to 100 atoms): 55 to 66 s each on 16 vCPUs (AMD EPYC).", "RPBE single point on a slab in our DFT code, with a search for lower electronic states, 2 runs (88 to 100 atoms): 44 to 160 s each on 16 vCPUs (AMD EPYC, Intel Xeon).", "rev-vdW-DF2 force constants of an adsorbate by finite differences in our DFT code, 2 runs (100 atoms): 583 to 2,734 s each on 16 vCPUs (AMD EPYC, Intel Xeon)."]}